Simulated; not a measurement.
{"material": "amorphous SiO₂/largely crystalline HfO₂ with an oxide layer of 75% V and 25% La", "family": "dipole layers between amorphous silica and largely crystalline hafnia", "design": {"dopant": "La", "codopant": "V", "share": 75}, "added_cations_1e14_per_cm2": {"La": 1.81, "V": 5.44}, "method": "Learned potentials made this structure. NEP89 quenched the two films, and PET-MAD relaxed them, and then, with every mass set to 25 u, melted the middle of the stack at 5000 K, held it at 3200 K for 4.5 ps, cooled it to 1400 K in 9 ps and then to 100 K, and relaxed it. r²SCAN at 500 eV (PAW, Γ point, dipole correction) then relaxed it for up to 12 steps, towards 0.12 eV/Å. Atoms tagged 0 stayed where the potentials put them, and those tagged 2 moved as one body. The undoped stacks' and crystalline oxides' values were calculated beforehand in the DFT code, with the same PAW files. A threshold shift is the vacuum step of a blank, which is the same stack with a layer of HfO₂, less this stack's.", "check_against_measurements": "This method missed its check: for six elements, differences between mean shifts were 0.32 V off, where 0.25 was allowed and predicting no change gives 0.44. That supports a large change's direction, and not its size. The other quantities are unchecked. No measured shift was compared for V.", "limits": "There is no silicon channel, gate metal or fixed charge, and the layer was put at the interface by hand. The potentials have no explicit long-range electrostatics. PET-MAD's energies favour large dipoles more than r²SCAN's do, so it probably exaggerates differences between layers. The slab's free faces can set its gap. The melt's height is fixed by an assumed volume for each oxide, which the added thickness mostly repeats.", "note": "This is one small glass. Its step scatters from glass to glass by 0.6 to 1.2 V, depending on the layer, so only the mean of many is a prediction. A state's shares are as the DFT code divides it among the atoms, and another division would give other shares.", "zero_of_the_shifts": "The blank only adds HfO₂ to HfO₂, which should shift nothing, yet its vacuum step lies 0.26 ± 0.05 V from that of the stack with no layer, for an unknown cause. So the zero of these shifts is unsure by about that much, and those from the blank were mostly more negative than the measured ones.", "threshold_shift_of_all_cells_V": {"mean": -0.343, "standard_error": 0.073, "cells": 127, "mean_from_the_stack_with_no_layer": -0.077}, "r2SCAN": {"vacuum_step_hafnia_less_silica_eV": -1.129, "slab_gap_eV": 2.708, "highest_filled_state_shares": {"O": 0.95, "Si": 0.0, "Hf": 0.03, "La": 0.0, "V": 0.02}, "lowest_empty_state_shares": {"O": 0.27, "Si": 0.0, "Hf": 0.01, "La": 0.0, "V": 0.71}, "threshold_shift_V": -0.728, "largest_force_left_eV_per_angstrom": 0.115, "dopants": {"La": {"effective_coordination_number": 4.86, "oxygen_bond_angstrom": 2.337, "share_of_its_oxygens_on_Si": 0.27, "share_of_its_oxygens_on_Hf": 0.09}, "V": {"effective_coordination_number": 3.79, "oxygen_bond_angstrom": 1.71, "share_of_its_oxygens_on_Si": 0.14, "share_of_its_oxygens_on_Hf": 0.41}}, "Si_O_Si_bridges": 45, "oxygens_on_one_Si": 6, "O_O_bonds": 0}, "structure_from_the_learned_potentials": {"cell_angstrom": [10.5, 10.5, 30.0], "elements": "O O Si O Si O O O O O Si Si O O O O O O O Si O O Si O O O O O Si O O O O Si O Si O Si O O Si O O O Si O O O Si O Si Si Si Si Si O O O O O O O O O Si Si Si Si O Si O Si Hf O O O Hf Hf O O O O O O Hf Hf O O O O O O O O O O O O O O O Hf Hf O O Hf Hf O O Hf Hf O O O Hf O O Hf Hf Hf O Hf O O O O O Hf O O Hf Hf O Hf O O O O Hf Hf O O Hf Hf O O O O La V O O O O O O V O La O O V O V V V O O O O", "tags": "00010011011110000011101100110101000001010110010010111111110011111000000011221221212122212111122122222211211112222122112211212112221121111212111211111111111111111111111111", "positions_angstrom": [[3.497, 2.172, 6.335], [4.709, 10.22, 8.662], [0.591, 2.062, 8.697], [7.398, 2.532, 9.411], [2.102, 1.363, 6.345], [1.678, 7.81, 5.237], [0.757, 2.199, 10.279], [3.599, 4.376, 12.473], [9.574, 1.588, 8.353], [8.808, 0.474, 10.492], [6.85, 3.978, 9.8], [10.352, 4.795, 14.213], [5.521, 3.987, 10.743], [1.025, 2.388, 5.68], [9.637, 4.157, 6.428], [4.038, 8.484, 5.889], [7.383, 0.137, 8.304], [5.687, 0.768, 6.495], [4.43, 6.557, 11.053], [4.235, 4.861, 11.085], [9.847, 6.316, 10.616], [10.448, 8.305, 8.97], [4.535, 1.016, 9.642], [7.97, 4.622, 10.733], [1.365, 6.654, 7.618], [8.922, 6.267, 8.049], [8.007, 8.005, 9.898], [2.324, 7.638, 9.9], [2.509, 8.99, 5.995], [9.246, 8.988, 12.071], [2.26, 10.498, 5.47], [3.04, 1.051, 10.238], [4.19, 7.248, 8.266], [8.236, 1.189, 9.172], [9.948, 6.637, 5.702], [6.011, 10.142, 7.636], [7.526, 5.428, 6.008], [3.592, 6.629, 9.611], [5.747, 3.474, 6.41], [6.6, 9.237, 11.825], [4.978, 2.168, 6.95], [9.381, 4.83, 12.913], [2.156, 2.195, 12.45], [4.911, 2.234, 8.593], [9.001, 5.64, 6.557], [7.8, 6.834, 12.209], [5.216, 6.1, 6.37], [1.629, 1.094, 7.894], [1.763, 1.313, 11.184], [0.963, 3.523, 8.057], [7.858, 8.312, 11.513], [9.3, 7.194, 9.331], [5.546, 10.453, 12.166], [2.528, 3.479, 13.346], [8.771, 5.638, 11.669], [3.29, 5.015, 9.713], [6.153, 5.652, 15.003], [6.028, 9.704, 18.707], [6.573, 4.87, 8.463], [2.074, 9.091, 7.548], [5.926, 0.686, 13.538], [5.595, 0.968, 10.859], [9.236, 0.923, 13.038], [4.027, 9.906, 12.178], [9.672, 0.058, 11.799], [6.244, 4.941, 6.856], [4.938, 7.596, 6.898], [1.471, 7.997, 8.543], [6.199, 8.6, 7.17], [1.042, 6.544, 6.019], [1.518, 5.007, 5.735], [0.704, 3.779, 6.455], [9.831, 9.528, 20.549], [3.17, 2.136, 19.738], [6.384, 6.502, 22.948], [9.884, 3.979, 22.758], [6.65, 3.524, 20.725], [8.134, 5.386, 23.24], [8.13, 9.266, 24.694], [4.868, 7.723, 13.628], [6.384, 3.977, 22.756], [8.164, 5.257, 21.155], [2.884, 6.501, 22.949], [1.199, 10.496, 21.116], [4.633, 5.387, 23.24], [1.132, 0.139, 23.226], [8.137, 6.827, 24.76], [4.912, 4.936, 17.284], [9.883, 1.258, 22.94], [4.616, 10.011, 20.984], [6.9, 7.186, 17.787], [2.773, 4.98, 19.019], [1.156, 5.234, 21.074], [4.631, 9.266, 24.697], [4.634, 6.826, 24.763], [8.06, 10.391, 21.156], [6.381, 9.23, 22.744], [4.632, 4.013, 24.709], [9.884, 6.504, 22.938], [4.632, 1.571, 24.754], [9.884, 9.232, 22.742], [6.384, 7.976, 24.33], [4.707, 5.914, 19.202], [2.151, 7.508, 14.756], [2.884, 9.227, 22.743], [7.891, 6.374, 19.373], [9.848, 4.01, 20.494], [5.772, 1.953, 20.09], [8.406, 2.719, 20.586], [1.133, 5.387, 23.238], [9.884, 7.974, 24.325], [1.134, 4.013, 24.71], [1.133, 1.57, 24.756], [3.267, 7.382, 19.65], [2.884, 7.976, 24.331], [2.883, 1.253, 22.938], [4.929, 7.958, 16.329], [4.593, 0.828, 19.02], [9.884, 2.72, 24.338], [6.383, 2.719, 24.336], [10.041, 3.214, 18.325], [1.265, 1.245, 19.146], [8.132, 4.012, 24.712], [0.906, 2.723, 20.541], [2.882, 3.977, 22.755], [5.974, 7.211, 20.228], [2.995, 2.842, 14.762], [4.632, 0.137, 23.224], [1.129, 6.825, 24.76], [6.383, 1.254, 22.942], [5.104, 1.112, 15.404], [2.704, 3.802, 20.655], [8.133, 1.57, 24.758], [2.72, 9.087, 20.598], [0.856, 8.079, 20.316], [4.56, 4.831, 20.972], [7.793, 4.331, 16.944], [1.132, 9.265, 24.696], [1.307, 6.452, 19.24], [8.133, 0.14, 23.225], [1.132, 7.069, 17.357], [8.395, 8.136, 20.134], [6.524, 9.113, 20.604], [2.883, 2.719, 24.334], [9.828, 5.699, 19.176], [1.329, 4.524, 13.601], [6.422, 10.39, 16.146], [8.398, 9.265, 17.365], [8.735, 10.428, 15.002], [0.772, 7.463, 15.695], [10.243, 6.226, 14.941], [3.264, 0.204, 15.225], [6.516, 4.829, 19.229], [0.853, 10.499, 11.576], [4.592, 1.56, 17.262], [7.252, 8.271, 15.177], [6.856, 8.891, 17.184], [1.651, 1.662, 17.203], [2.866, 8.196, 12.68], [5.866, 3.038, 15.398], [2.746, 10.239, 18.988], [6.13, 4.468, 16.231], [10.035, 3.688, 15.35], [5.76, 7.437, 15.014], [9.18, 3.234, 16.865], [2.072, 1.414, 15.563], [10.484, 8.891, 15.502], [10.155, 0.148, 19.012], [0.709, 0.991, 14.829], [8.63, 1.728, 16.59]]}, "structure_after_r2SCAN": {"cell_angstrom": [10.5, 10.5, 30.0], "elements": "O O Si O Si O O O O O Si Si O O O O O O O Si O O Si O O O O O Si O O O O Si O Si O Si O O Si O O O Si O O O Si O Si Si Si Si Si O O O O O O O O O Si Si Si Si O Si O Si Hf O O O Hf Hf O O O O O O Hf Hf O O O O O O O O O O O O O O O Hf Hf O O Hf Hf O O Hf Hf O O O Hf O O Hf Hf Hf O Hf O O O O O Hf O O Hf Hf O Hf O O O O Hf Hf O O Hf Hf O O O O La V O O O O O O V O La O O V O V V V O O O O", "tags": "00010011011110000011101100110101000001010110010010111111110011111000000011221221212122212111122122222211211112222122112211212112221121111212111211111111111111111111111111", "positions_angstrom": [[3.497, 2.172, 6.335], [4.709, 10.22, 8.662], [0.591, 2.062, 8.697], [7.41, 2.543, 9.378], [2.102, 1.363, 6.345], [1.678, 7.81, 5.237], [0.791, 2.235, 10.271], [3.657, 4.412, 12.46], [9.574, 1.588, 8.353], [8.791, 0.529, 10.524], [6.873, 3.98, 9.796], [10.434, 4.842, 14.177], [5.533, 3.96, 10.718], [1.025, 2.388, 5.68], [9.637, 4.157, 6.428], [4.038, 8.484, 5.889], [7.383, 0.137, 8.304], [5.687, 0.768, 6.495], [4.484, 6.542, 11.008], [4.267, 4.849, 11.049], [9.843, 6.309, 10.61], [10.448, 8.305, 8.97], [4.536, 1.017, 9.637], [7.969, 4.62, 10.756], [1.365, 6.654, 7.618], [8.922, 6.267, 8.049], [8.01, 8.014, 9.881], [2.326, 7.621, 9.894], [2.509, 8.99, 5.995], [9.279, 9.005, 12.033], [2.26, 10.498, 5.47], [3.049, 1.03, 10.233], [4.19, 7.248, 8.266], [8.236, 1.189, 9.172], [9.948, 6.637, 5.702], [6.011, 10.142, 7.636], [7.526, 5.428, 6.008], [3.587, 6.626, 9.6], [5.747, 3.474, 6.41], [6.646, 9.298, 11.776], [4.978, 2.168, 6.95], [9.372, 4.888, 12.954], [2.237, 2.202, 12.43], [4.911, 2.234, 8.593], [9.001, 5.64, 6.557], [7.804, 6.867, 12.192], [5.216, 6.1, 6.37], [1.629, 1.094, 7.894], [1.781, 1.327, 11.176], [0.963, 3.523, 8.057], [7.883, 8.341, 11.493], [9.301, 7.195, 9.33], [5.592, 10.496, 12.155], [2.571, 3.509, 13.307], [8.768, 5.656, 11.679], [3.294, 5.012, 9.702], [6.628, 5.666, 15.027], [6.356, 9.63, 18.708], [6.573, 4.87, 8.463], [2.074, 9.091, 7.548], [5.981, 0.761, 13.5], [5.599, 0.999, 10.844], [9.335, 0.912, 13.084], [4.098, 9.886, 12.214], [9.694, 0.082, 11.797], [6.244, 4.941, 6.856], [4.938, 7.596, 6.898], [1.471, 7.997, 8.543], [6.199, 8.6, 7.17], [1.042, 6.544, 6.019], [1.518, 5.007, 5.735], [0.704, 3.779, 6.455], [10.065, 9.377, 20.545], [3.394, 1.989, 19.745], [6.613, 6.327, 22.951], [10.113, 3.804, 22.761], [6.869, 3.413, 20.719], [8.362, 5.212, 23.243], [8.358, 9.091, 24.697], [5.289, 7.682, 13.602], [6.612, 3.803, 22.759], [8.372, 5.107, 21.145], [3.112, 6.326, 22.952], [1.433, 10.351, 21.118], [4.862, 5.213, 23.243], [1.361, -0.036, 23.229], [8.365, 6.652, 24.763], [5.149, 5.098, 17.228], [10.111, 1.084, 22.943], [4.856, 9.837, 20.97], [7.413, 7.182, 17.668], [2.988, 4.813, 19.034], [1.382, 5.08, 21.088], [4.86, 9.092, 24.7], [4.862, 6.651, 24.766], [8.299, 10.241, 21.157], [6.609, 9.055, 22.747], [4.86, 3.838, 24.712], [10.112, 6.329, 22.941], [4.86, 1.396, 24.757], [10.112, 9.058, 22.745], [6.613, 7.802, 24.333], [4.878, 5.768, 19.234], [2.539, 7.224, 14.862], [3.112, 9.053, 22.746], [8.104, 6.234, 19.305], [10.056, 3.865, 20.489], [5.954, 1.82, 20.201], [8.611, 2.588, 20.505], [1.361, 5.212, 23.242], [10.112, 7.8, 24.328], [1.363, 3.838, 24.714], [1.361, 1.396, 24.76], [3.469, 7.238, 19.664], [3.112, 7.801, 24.334], [3.111, 1.079, 22.941], [5.469, 8.05, 16.271], [4.837, 0.71, 19.062], [10.112, 2.545, 24.341], [6.611, 2.545, 24.339], [10.309, 3.126, 18.292], [1.51, 1.107, 19.133], [8.36, 3.838, 24.715], [1.123, 2.579, 20.523], [3.11, 3.802, 22.758], [6.206, 7.091, 20.117], [3.044, 2.972, 14.757], [4.86, -0.037, 23.227], [1.357, 6.651, 24.763], [6.611, 1.079, 22.945], [5.474, 1.118, 15.45], [2.921, 3.642, 20.67], [8.361, 1.396, 24.761], [2.942, 8.953, 20.591], [1.082, 7.936, 20.319], [4.775, 4.694, 21.005], [8.045, 4.346, 17.058], [1.36, 9.091, 24.699], [1.519, 6.293, 19.275], [8.361, -0.034, 23.228], [1.353, 6.907, 17.386], [8.628, 7.976, 20.141], [6.779, 8.963, 20.616], [3.112, 2.545, 24.337], [10.052, 5.567, 19.198], [1.35, 4.541, 13.455], [6.803, 10.348, 16.082], [8.747, 9.323, 17.343], [9.187, 10.363, 15.073], [1.114, 7.348, 15.729], [10.458, 6.284, 14.899], [3.595, 0.322, 15.23], [6.69, 4.702, 19.208], [0.852, 10.533, 11.532], [4.956, 1.484, 17.329], [7.751, 8.276, 15.002], [7.198, 8.911, 17.216], [1.941, 1.626, 17.214], [3.225, 8.043, 12.821], [6.101, 3.096, 15.465], [2.996, 10.099, 18.98], [6.414, 4.53, 16.274], [10.194, 3.745, 15.342], [6.274, 7.461, 14.951], [9.405, 3.228, 16.868], [2.344, 1.461, 15.559], [11.025, 8.871, 15.532], [10.415, -0.004, 19.005], [0.995, 0.988, 14.809], [8.809, 1.753, 16.541]]}, "run_times": ["melt and quench of 2 cells with the learned potential PET-MAD, 64 runs (170 atoms): 3,049 to 9,246 s each on 4 vCPUs (AMD EPYC).", "r²SCAN relaxation, 128 runs (170 atoms): 120 to 1,245 s each on 16 vCPUs (AMD EPYC, Intel Xeon).", "HSE06 single point, 4 runs (170 atoms): 857 to 1,393 s each on 16 vCPUs (AMD EPYC, Intel Xeon)."]}